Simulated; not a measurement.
{"formula": "Y2CoNiSi4", "space_group": "Amm2", "property": "optical response and colour of a metal", "method": {"name": "r²SCAN", "program": "dft", "known_error": "In our tests on 21 metals, its reflectance near 633 nm missed the measured one by 4 percentage points in the median, but by 19 to 28 in copper, TiN and AuAl₂, and in an earlier test by 38 in VN."}, "notes": ["The spectrum is that of independent particles, without local fields or spin–orbit coupling. The free electrons' damping isn't calculated, but taken as 0.1 eV. The transitions between bands are smeared by 0.1 eV, and their lifetimes, which would smooth peaks and dips, are left out.", "A reflectance is a flat surface's at normal incidence, and the colour is that of its mirror reflection in daylight. They and ε are means over polarisations. The film is free-standing and has that mean ε, and the sunlight is AM1.5G. The sphere is far smaller than the wavelength, and a value for a range is a mean over photon energy. The dip is the lowest clear local minimum from 390 to 750 nm, and its place is only rough.", "The lowest plasmon is taken as the first energy at which ε₁ rises through zero with an ε₂ under 2, or under 5 if that zero is sharp. The strongest peak of energy loss can lie far higher. Over 8 eV ε₁ often grazes zero, so the plasmon can be many eV wide, and another zero could have counted. Its energy hasn't been tested against measurement."], "structure": {"cell": {"a": 3.969, "b": 4.017, "c": 16.177}, "sites": [["Y", "2a", 0, 0, 0], ["Y", "2b", 0.5, 0, 0.2149], ["Co", "2a", 0, 0, 0.7886], ["Ni", "2b", 0.5, 0, 0.4299], ["Si", "2a", 0, 0, 0.3567], ["Si", "2a", 0, 0, 0.6513], ["Si", "2b", 0.5, 0, 0.5678], ["Si", "2b", 0.5, 0, 0.8564]], "relaxed_in": "r²SCAN", "starting_structure": "a calculated one from the Open Quantum Materials Database"}, "values": {"unscreened_plasma_energy_of_free_electrons_eV": 4.61, "least_unscreened_plasma_energy_over_polarisations_eV": 2.65, "polarisation_of_plasmon_and_onset": "along a", "lowest_plasmon_eV": 17.12, "interband_onset_eV": null, "reflectance_percent": {"450 nm": 43, "550 nm": 47, "633 nm": 45, "650 nm": 44}, "permittivity_at_633_nm": {"ε1": 5.8, "ε2": 15}, "dip_in_reflectance": {"wavelength_nm": 690, "reflectance_percent": 43}, "interband_ε2": {"0.5 eV": 43, "0.75 eV": 31, "1 eV": 20, "1.25 eV": 15, "1.5 eV": 13, "2 eV": 15, "3 eV": 13, "5 eV": 9.8}, "colour_CIELAB": {"L*": 74, "a*": -1, "b*": 3, "C*": 3}, "sunlight_absorbed_by_an_opaque_piece_percent": 47, "daylight_through_a_10_nm_film_percent": 29, "width_of_hyperbolic_range_eV": 0.0, "absorption_of_a_small_sphere_in_water_um2_per_um3": {"400 to 700 nm": 15, "700 to 1350 nm": 8.4}, "mean_interband_ε2_from_800_to_2500_nm": 23}, "ground_state": {"method": "r²SCAN", "program": "dft", "energy_above_hull_meV_per_atom": 0, "magnetic_order": "none"}, "notes_on_the_results": {"notes": ["The free electrons' plasma energy is 4.61 eV (5.6 along a, 5.1 along b and 2.6 along c). The plasmon is given for light polarised along a, where the crystal conducts best. That polarisation's ε₁ first rises through zero at 1.85 eV, but with an ε₂ of 14 that is too damped to count as a plasmon. The lowest zero that is sharp, or has little loss, is the plasmon at 17.12 eV.", "Up to 8 eV, the mean ε₂ of the transitions between bands has a local peak of 16 at 2.1 eV. For light polarised along a, the ε₂ of the transitions between bands is already over 1 at 0.3 eV, the lowest energy that is looked at, so no onset is given. A clear window, in which it stays under 1 just above the plasmon, is looked for only where the plasmon lies under 5 eV.", "At 633 nm, depending on the polarisation, it reflects 48% along a, 41% along b and 47% along c, a contrast of 7 points.", "The absorption of a small sphere of it in water has no strong, clear peak between 0.5 and 5 eV, but rises to 48 μm² per μm³ by 5 eV. The sphere's plasmon needs ε₁ near −3.5 and a small ε₂.", "From 3.43 eV to 5.58 eV, ε₁ is negative for one polarisation and positive for another, and that is the widest of several such stretches. But to count as hyperbolic it has to be larger in size than ε₂ in both, and no such range is 0.05 eV wide. Within that stretch it comes nearest at 3.88 eV, where ε is 0.94 + 12i along a, 2.7 + 11i along b and −1.9 + 12i along c."]}, "run_times": {"this_property": ["r²SCAN single point with independent-particle optics (8 atoms, 448 k-points, 224-point k-mesh for the optics, 98 bands, k·p interpolation between the k-points): 99 s on 4 vCPUs (AMD EPYC)."]}}